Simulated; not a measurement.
{"formula": "Nb2Ni3Ir3", "space_group": "Pmmm", "property": "optical response and colour of a metal", "method": {"name": "r²SCAN", "program": "dft", "known_error": "In our tests on 21 metals, its reflectance near 633 nm missed the measured one by 4 percentage points in the median, but by 19 to 28 in copper, TiN and AuAl₂, and in an earlier test by 38 in VN."}, "notes": ["The spectrum is that of independent particles, without local fields or spin–orbit coupling. The free electrons' damping isn't calculated, but taken as 0.1 eV. The transitions between bands are smeared by 0.1 eV, and their lifetimes, which would smooth peaks and dips, are left out.", "A reflectance is a flat surface's at normal incidence, and the colour is that of its mirror reflection in daylight. They and ε are means over polarisations. The film is free-standing and has that mean ε, and the sunlight is AM1.5G. The sphere is far smaller than the wavelength, and a value for a range is a mean over photon energy.", "The lowest plasmon is taken as the first energy at which ε₁ rises through zero with an ε₂ under 2, or under 5 if that zero is sharp. The strongest peak of energy loss can lie far higher. Over 8 eV ε₁ often grazes zero, so the plasmon can be many eV wide, and another zero could have counted. Its energy hasn't been tested against measurement."], "values": {"unscreened_plasma_energy_of_free_electrons_eV": 3.58, "least_unscreened_plasma_energy_over_polarisations_eV": 3.41, "polarisation_of_plasmon_and_onset": "none, as they are those of the mean ε", "lowest_plasmon_eV": 14.47, "interband_onset_eV": null, "reflectance_percent": {"450 nm": 62, "550 nm": 64, "633 nm": 64, "650 nm": 64}, "permittivity_at_633_nm": {"ε1": 9.5, "ε2": 47}, "interband_ε2": {"0.5 eV": 67, "0.75 eV": 53, "1 eV": 38, "1.25 eV": 38, "1.5 eV": 41, "2 eV": 46, "3 eV": 31, "5 eV": 9.2}, "colour_CIELAB": {"L*": 84, "a*": -1, "b*": 2, "C*": 2}, "sunlight_absorbed_by_an_opaque_piece_percent": 37, "daylight_through_a_10_nm_film_percent": 9, "width_of_hyperbolic_range_eV": 0.0, "absorption_of_a_small_sphere_in_water_um2_per_um3": {"400 to 700 nm": 7.1, "700 to 1350 nm": 2.5}, "mean_interband_ε2_from_800_to_2500_nm": 46}, "structure": {"cell": {"a": 3.717, "b": 3.822, "c": 7.638}, "sites": [["Nb", "2q", 0, 0, 0.2452], ["Ni", "1b", 0.5, 0, 0], ["Ni", "1e", 0, 0.5, 0], ["Ni", "1g", 0, 0.5, 0.5], ["Ir", "1d", 0.5, 0, 0.5], ["Ir", "2t", 0.5, 0.5, 0.2415]], "relaxed_in": "r²SCAN", "starting_structure": "a calculated one from the Alexandria database"}, "ground_state": {"method": "r²SCAN", "program": "dft", "energy_above_hull_meV_per_atom": 46, "magnetic_order": "none"}, "notes_on_the_results": {"notes": ["The free electrons' plasma energy is 3.58 eV (3.6 along a, 3.7 along b and 3.4 along c). The mean ε₁ first rises through zero at 0.36 eV, but with an ε₂ of 73 that is too damped to count as a plasmon. The lowest zero that is sharp, or has little loss, is the plasmon at 14.47 eV.", "Up to 8 eV, the mean ε₂ of the transitions between bands has local peaks of 69 at 0.6 eV and 50 at 1.8 eV. It is already over 1 at 0.3 eV, the lowest energy that is looked at, so no onset is given. A clear window, in which it stays under 1 just above the plasmon, is looked for only where the plasmon lies under 5 eV.", "At 633 nm, depending on the polarisation, it reflects 66% along a, 65% along b and 60% along c, a contrast of 5 points by the unrounded values.", "The absorption of a small sphere of it in water has no strong, clear peak between 0.5 and 5 eV, but rises to 45 μm² per μm³ by 5 eV. The sphere's plasmon needs ε₁ near −3.5 and a small ε₂.", "From 2.22 eV to 3.20 eV, ε₁ is negative for one polarisation and positive for another, and that is the widest of several such stretches. But to count as hyperbolic it has to be larger in size than ε₂ in both, and no such range is 0.05 eV wide. Within that stretch it comes nearest at 2.61 eV, where ε is −5.4 + 38i along a, −1.6 + 30i along b and 4.6 + 33i along c."]}, "run_times": {"this_property": ["r²SCAN single point with independent-particle optics (8 atoms, 512 k-points, 142 bands, k·p interpolation between the k-points): 2.8 min on 4 vCPUs (AMD EPYC)."]}}